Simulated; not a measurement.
{"formula": "KPbMnBr5", "space_group": "C2/c", "property": "refractive index and optical absorption", "method": {"name": "r²SCAN+U+rVV10 by independent particles, moved to HSE06's gap, without excitons, local fields, phonons or spin–orbit coupling", "program": "dft", "known_error": "We have no test on magnets, and in our tests on 54 other crystals with direct gaps over 1.2 eV, it missed the refractive index measured below the gap by 3% on average."}, "notes": ["In a magnet one shift for all transitions is crude, and those within an ion's own shell, which colour many such crystals, are missing. If p, d or f levels of Pb form a band edge, spin–orbit coupling mixes them, which can brighten a weak or forbidden transition, though not one that parity forbids, and can shrink the spread between polarisations.", "Spin–orbit coupling, which is left out, narrows the band gap by an estimated 0.68 eV, and may move the onsets by as much.", "The onsets share the error of HSE06's gap. In our tests on 44 magnetic insulators of 3d metals, HSE06 missed the measured gap, mostly an edge of absorption, by 0.7 eV on average, and was usually too wide.", "The remaining notes are on the crystal's structure and ground state.", "In our tests on five chlorides and bromides, the gap in r²SCAN with a U was up to 1.5 eV too narrow.", "With spin–orbit coupling a gap in r²SCAN+U+rVV10 is usually too narrow, so it needn't be nearer the real one than the gap without.", "r²SCAN+U+rVV10 can choose the wrong magnetic order, or give one to a crystal that really has none."], "structure": {"cell": {"a": 9.426, "b": 12.776, "c": 10.286, "beta": 112.99}, "sites": [["K", "4e", 0, 0.3592, 0.25], ["Pb", "4a", 0, 0, 0], ["Mn", "4e", 0, 0.6831, 0.25], ["Br", "4e", 0, 0.1083, 0.25], ["Br", "8f", 0.1382, 0.2083, 0.6337], ["Br", "8f", 0.1693, 0.4333, 0.9499]], "relaxed_in": "r²SCAN+U+rVV10 (U = 1.7 eV on Mn)", "starting_structure": "a calculated one from the Alexandria database"}, "values": {"refractive_index_at_long_wavelengths": 1.89, "electronic_permittivity": 3.56, "refractive_index_at_589_nm": 1.95, "refractive_index_at_589_nm_by_polarisation": {"at 33° from a": 1.93, "along b": 1.96, "at 10° from c": 1.97}, "birefringence_at_long_wavelengths": 0.034, "birefringence_at_589_nm": 0.038, "abbe_number": 19, "onset_of_direct_absorption_at_1_per_μm_eV": 4.24, "onset_above_band_gap_eV": 0.11, "onset_of_direct_absorption_at_10_per_μm_eV": 4.47, "direct_absorption_at_589_nm_per_μm": 0, "efficiency_of_an_ideal_solar_cell_0.5_μm_thick_by_direct_absorption_percent": 0.0}, "ground_state": {"method": "r²SCAN+U+rVV10", "program": "dft", "energy_above_hull_meV_per_atom": 74, "magnetic_order": "antiferromagnetic"}, "notes_on_the_results": {"notes": ["Every transition is moved up by 0.52 eV, which makes the least direct gap 4.24 eV, as in HSE06. The band gap in HSE06 is 4.13 eV, and without phonons nothing is absorbed between the two.", "The transition across r²SCAN+U+rVV10's least direct gap, at Γ, is weak: its Kane energy 2|p|²/m is 0.37 eV, as a mean over polarisations. The first transition at that point whose mean Kane energy is 1 eV or more lies 0.57 eV higher.", "Some polarisation reaches 1 per μm at 4.24 eV, and at 4.35 eV all of them do, a spread of 0.11 eV. The first polarisation lies at 9° from a and the last along b, 90° apart.", "Up to 11 eV, the mean ε₂, smoothed by 0.1 eV, has peaks of 5.1 at 5.8 eV and 3.5 at 9.8 eV."]}, "run_times": {"this_property": ["HSE06 single point with band energies (16 atoms, 12 k-points, bands at 4 k-points, spin-polarised): 1.7 min on 16 vCPUs (Intel Xeon).", "PBEsol+U single point (16 atoms, 9 k-points, spin-polarised): 19 s on 4 vCPUs (Intel Xeon).", "HSE06 single point (16 atoms, 12 k-points, spin-polarised): 43 s on 16 vCPUs (Intel Xeon).", "r²SCAN+U+rVV10 single point with independent-particle optics (16 atoms, 84 k-points, 180 bands, k·p interpolation between the k-points, spin-polarised): 3.9 min on 16 vCPUs (Intel Xeon).", "r²SCAN+U+rVV10 single point with independent-particle optics (16 atoms, 84 k-points, 1 k-point for the optics, 55 empty bands, spin-polarised): 2.3 min on 16 vCPUs (Intel Xeon).", "Together these used 2.3 vCPU-hours."]}}